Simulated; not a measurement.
{"formula": "LaUMoO6", "space_group": "P-31c", "property": "magnetic ground state among collinear orders", "method": {"name": "r²SCAN+U (U = 1 eV on uranium and 2.7 eV on Mo)", "program": "dft", "known_error": "On oxides and halides of Ce and uranium we have tested it on only two measured magnets, which are too few to give its error."}, "notes": ["The moments are spins alone, and a site's is that within a sphere whose radius is about 0.4 of its atom's shortest bond. That holds only a third to three quarters of a 4d or 5d ion's spin.", "The values with spin–orbit coupling rest on a further run, with no atom moved and the spins started along c. All the others leave it out.", "The gap in r²SCAN+U may be too narrow, but a U on Mo or W can also open a gap in a crystal that is really a metal."], "caution": "Some of these results are doubtful; see the notes after them.", "values": {"magnetic_order": "antiferromagnetic", "kind_of_order_is_decided_in_this_method": true, "net_moment_μB_per_formula_unit": 0.0, "site_moments_μB": {"U": [0.06, -0.06], "Mo": [1.67, -1.67]}, "with_spin_orbit": {"sizes_of_spin_moments_μB": {"Mo": 1.67}}, "without_it_on_the_same_k_points": {"sizes_of_spin_moments_μB": {"Mo": 1.67}}, "list_of_orders": [{"order": "the ground state's order (spins opposed in 2/3 of the Mo–Mo pairs at 5.54 Å and 1/3 at 6.07 Å)", "energy_meV_per_magnetic_atom": -2.1}, {"order": "spins opposed in 2/3 of the Mo–Mo pairs at 5.54 Å and half at 6.07 Å", "energy_meV_per_magnetic_atom": -1.9}, {"order": "spins opposed in 2/3 of the Mo–Mo pairs at 5.54 Å and 2/3 at 6.07 Å", "energy_meV_per_magnetic_atom": -1.8}, {"order": "spins opposed in none of the Mo–Mo pairs at 5.54 Å and all at 6.07 Å", "energy_meV_per_magnetic_atom": -0.1}, {"order": "parallel spins", "energy_meV_per_magnetic_atom": 0}]}, "structure": {"cell": {"a": 5.539, "c": 10.316}, "sites": [["La", "2b", 0, 0, 0], ["U", "2c", "1/3", "2/3", 0.25], ["Mo", "2d", "2/3", "1/3", 0.25], ["O", "12i", 0.004, 0.3573, 0.1416]], "relaxed_in": "r²SCAN+U (U = 1 eV on uranium and 2.7 eV on Mo)", "starting_structure": "a calculated one from the Alexandria database"}, "ground_state": {"method": "r²SCAN+U", "program": "dft", "energy_above_hull_meV_per_atom": 116}, "notes_on_the_results": {"notes": ["By their coarse meshes of k-points, the list's energies can be several meV off.", "Spins are opposed in 2/3 of the Mo–Mo pairs at 5.54 Å and in 1/3 at 6.07 Å. The spins form (100) layers 1.6 to 3.2 Å apart, two up and two down.", "This is the lowest state found from seven collinear starts. The list's distances and energies, per Mo, are from rougher runs with fewer k-points, on the structure relaxed from parallel spins. With the full k-points, and relaxed only where that promised a gain, this state lies 2.1 meV per Mo below parallel spins. Relaxing this order promised next to no gain, so its structure is the one to which the parallel start relaxed. The list leaves out further states, from −0.1 up.", "The ground state's band edges weren't searched for again with spin–orbit coupling, so its gap with that may be too wide."]}}